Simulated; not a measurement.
{"formula": "Bi2ZnTiO6", "space_group": "Cm", "property": "band gap", "method": {"name": "HSE06, without phonons or spin–orbit coupling, but for the values that name the coupling", "program": "our DFT code", "known_error": "In our tests on 25 oxides of early transition metals to which it gave 2 to 4 eV, HSE06 missed the measured gap, mostly an edge of absorption, by 0.4 eV on average, and was usually too wide."}, "notes": ["The change that spin–orbit coupling makes to the gap is from HSE06 made self-consistent with it.", "Coordinates of k are in the reciprocal axes of the conventional cell."], "values": {"band_gap_eV": 2.62, "gap_type": "indirect", "valence_top_at": "zone-boundary point k = (1, 0, 0)", "conduction_bottom_at": "Γ", "least_direct_gap_eV": 3.71, "least_direct_gap_at": "zone-boundary point k = (1, 0, 0)", "band_gap_with_spin_orbit_eV": 2.42, "least_direct_gap_with_spin_orbit_eV": 3.52}, "structure": {"cell": {"a": 5.399, "b": 5.348, "c": 9.383, "beta": 90.9}, "sites": [["Bi", "2a", 0, 0, 0], ["Bi", "2a", 0.0687, 0, 0.534], ["Zn", "2a", 0.4972, 0, 0.7973], ["Ti", "2a", 0.4981, 0, 0.3105], ["O", "2a", 0.4568, 0, 0.5896], ["O", "2a", 0.4982, 0, 0.1291], ["O", "4b", 0.2289, 0.2408, 0.3674], ["O", "4b", 0.2452, 0.2496, 0.8741]], "relaxed_in": "r²SCAN+rVV10", "starting_structure": "a calculated one from the Materials Project"}, "ground_state": {"method": "r²SCAN+rVV10", "program": "our DFT code", "energy_above_hull_meV_per_atom": 41, "band_gap_eV": 1.54, "band_gap_with_spin_orbit_eV": 1.35, "magnetic_order": "none"}, "notes_on_the_results": {"notes": ["The remaining notes are on the crystal's structure and ground state.", "Only estimates put some other structures of this formula higher, so one may still be lower. They rest partly on a stored DFT result in VASP's r²SCAN+rVV10, shifted by a fit to the scale of our DFT code's r²SCAN+rVV10, and partly on structures that a learned potential relaxed, and DFT didn't."]}, "run_times": {"this_property": ["Our DFT code, HSE06 single point (10 atoms, 72 k-points): 30 s on 16 vCPUs (Intel Xeon).", "Our DFT code, HSE06 single point with band energies (10 atoms, 30 k-points, bands at 3 k-points): 46 s on 16 vCPUs (Intel Xeon).", "Our DFT code, HSE06+SOC single point with band energies (10 atoms, 30 k-points, bands at 3 k-points): 2.3 min on 16 vCPUs (Intel Xeon).", "Together these used 57 vCPU-minutes."]}}